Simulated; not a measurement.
{"formula": "CuI", "space_group": "P6_3mc", "property": "spin–orbit splittings at the band edges", "method": {"name": "r²SCAN with spin–orbit coupling", "program": "dft", "known_error": "In our tests on 11 semiconductors with no atom heavier than tellurium, r²SCAN's split-off energies were typically 5% under the measured ones (in Carrier and Wei, arXiv:cond-mat/0403409), while its gaps are usually too narrow, and its spin splittings have had only one test against measurement (Sakano et al., arXiv:1205.3005)."}, "notes": ["The bands, and so the gap, were made self-consistent with spin–orbit coupling, with no atom moved.", "The remaining notes are on the crystal's structure and ground state.", "r²SCAN binds monovalent Cu in halides too weakly against divalent Cu and the metal, by 0.3 to 0.5 eV for each Cu atom in our tests against measurement. So it makes the real CuCl, CuBr and CuI unstable, and halides with less Cu too stable.", "r²SCAN+rVV10 puts Cu's and Ag's filled d levels too high, so such a compound's gap is typically 1 to 2 eV too narrow, and can close.", "With spin–orbit coupling a gap in r²SCAN+rVV10 is usually too narrow, so it needn't be nearer the real one than the gap without."], "caution": "The crystal's structure or ground state is in some doubt; see the notes after the results.", "values": {"r²SCAN_gap_without_the_coupling_eV": 1.78, "r²SCAN_gap_with_the_coupling_eV": 1.63, "valence_top_at": "Γ", "conduction_bottom_at": "Γ", "valence_split_off_energy_eV": 0.42, "valence_spin_splitting_meV": 0, "valence_spin_splitting_coefficient_α_eV_Å": "under 0.05", "conduction_spin_splitting_meV": 0, "conduction_spin_splitting_coefficient_α_eV_Å": "under 0.05"}, "measured": ["Measured on CuI (F-43m): band gap 3.0 eV.", "Measured on CuI (F-43m): band gap 2.95 eV.", "Measured on CuI (F-43m): band gap 3.0 eV (approximate)."], "structure": {"cell": {"a": 4.212, "c": 6.958}, "sites": [["Cu", "2b", "1/3", "2/3", 0], ["I", "2b", "1/3", "2/3", 0.3711]], "relaxed_in": "r²SCAN+rVV10", "starting_structure": "a calculated one from the Materials Project"}, "ground_state": {"method": "r²SCAN+rVV10", "program": "dft", "energy_above_hull_meV_per_atom": 28, "magnetic_order": "none"}, "notes_on_the_results": {"notes": ["Without the coupling, the valence edge at Γ has three levels within 84 meV. With it, the second pair of levels there lies 60 meV lower than the first, and the third 451 meV lower. That fits one threefold level which the crystal field has split, with a split-off energy of 416 meV, though the levels' orbitals weren't examined.", "Without the coupling, the conduction edge isn't a threefold level that lies clear of the other bands, so it gets no split-off energy.", "Spins at the valence edge: the band's two branches lie within 1 meV of each other. Near Γ they have no splitting that is linear in k, or one with a coefficient under 0.05 eV Å.", "Spins at the conduction edge: the band's two branches lie within 1 meV of each other. Near Γ they have no splitting that is linear in k, or one with a coefficient under 0.05 eV Å. The fit gives about 0.027, which is too small to be resolved here.", "The remaining notes are on the crystal's structure and ground state.", "Another structure of this formula, one from the Materials Project in space group P3m1, lies 14 meV per atom below the crystal."]}, "run_times": {"this_property": ["r²SCAN single point, 2 runs (4 atoms): 5 s (144 k-points) and 8 s (486 k-points) on 4 vCPUs (AMD EPYC).", "r²SCAN single point with band energies, 2 runs (4 atoms, 144 k-points): 7 s (bands at 3 k-points) and 10 s (bands at 64 k-points) on 4 vCPUs (AMD EPYC).", "r²SCAN+SOC single point with band energies (4 atoms, 144 k-points, with a search for the band edges over many further k-points): 9 s on 16 vCPUs (AMD EPYC).", "Together these used 4.4 vCPU-minutes."]}}